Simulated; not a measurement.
{"formula": "La3YO6", "space_group": "Ia-3", "property": "Raman spectrum", "method": {"name": "harmonic modes at Γ, from force constants, Born charges and Raman tensors by perturbation theory in r²SCAN, with Placzek's formula for a powder's areas at 532 nm and 300 K, off resonance", "program": "The DFT code, with our own scripts for the modes, their symmetries and their areas", "known_error": "In our tests on 40 insulators, half of 110 measured Raman lines were met within 1.4%, and nine in ten within 7%; the line of largest area was the one that is measured strongest in 8 of 10 crystals (whose spectra we took from memory), and no efficiency was set against a measured one."}, "notes": ["Strongest means of largest area. Widths aren't calculated, and a narrow line may stand taller.", "Only a few kinds of bond are examined in naming a mode's motion, so it may also stretch others.", "The remaining notes are on the crystal's structure and ground state.", "The gap in r²SCAN is typically 20 to 30% too narrow, by our tests."], "structure": {"cell": {"a": 11.192}, "sites": [["La", "24d", 0.2815, 0, 0.25], ["Y", "8a", 0, 0, 0], ["O", "48e", 0.0954, 0.1343, 0.6266]], "relaxed_in": "r²SCAN", "starting_structure": "an ordered model of a disordered alloy, made by putting other elements into a structure from the Materials Project or the Crystallography Open Database and relaxing it with the learned potential PET-OMat"}, "values": {"lines_allowed_by_symmetry": 22, "strongest_line_cm-1": 309, "strongest_line_percent_of_area": 48, "strongest_line_efficiency_1e-9_per_cm_per_sr": 240, "total_efficiency_1e-9_per_cm_per_sr": 500, "lines": [{"frequency_cm-1": 88, "symmetry": "Tg", "area_percent_of_strongest": 4, "kinetic_energy_and_motion": "La 95%"}, {"frequency_cm-1": 95, "symmetry": "Tg", "area_percent_of_strongest": 1, "kinetic_energy_and_motion": "La 95%"}, {"frequency_cm-1": 118, "symmetry": "Ag", "area_percent_of_strongest": 11, "kinetic_energy_and_motion": "La 95%"}, {"frequency_cm-1": 129, "symmetry": "Tg", "area_percent_of_strongest": "<1", "kinetic_energy_and_motion": "La 96%"}, {"frequency_cm-1": 141, "symmetry": "Eg", "area_percent_of_strongest": 2, "kinetic_energy_and_motion": "La 94%"}, {"frequency_cm-1": 175, "symmetry": "Tg", "area_percent_of_strongest": "<1", "kinetic_energy_and_motion": "La 92%"}, {"frequency_cm-1": 191, "symmetry": "Tg", "area_percent_of_strongest": "<1", "kinetic_energy_and_motion": "La 95%"}, {"frequency_cm-1": 267, "symmetry": "Tg", "area_percent_of_strongest": "<1", "kinetic_energy_and_motion": "O 94%; stretches La–O"}, {"frequency_cm-1": 274, "symmetry": "Tg", "area_percent_of_strongest": 14, "kinetic_energy_and_motion": "O 99%; stretches La–O"}, {"frequency_cm-1": 278, "symmetry": "Eg", "area_percent_of_strongest": 5, "kinetic_energy_and_motion": "O 99%; stretches La–O"}, {"frequency_cm-1": 283, "symmetry": "Tg", "area_percent_of_strongest": 4, "kinetic_energy_and_motion": "O 97%; stretches La–O"}, {"frequency_cm-1": 292, "symmetry": "Ag", "area_percent_of_strongest": "<1", "kinetic_energy_and_motion": "O 96%; stretches La–O"}, {"frequency_cm-1": 309, "symmetry": "Tg", "area_percent_of_strongest": 100, "kinetic_energy_and_motion": "O 97%; stretches La–O"}, {"frequency_cm-1": 309, "symmetry": "Eg", "area_percent_of_strongest": 6, "kinetic_energy_and_motion": "O 95%"}, {"frequency_cm-1": 318, "symmetry": "Tg", "area_percent_of_strongest": 32, "kinetic_energy_and_motion": "O 96%; stretches La–O"}, {"frequency_cm-1": 343, "symmetry": "Ag", "area_percent_of_strongest": "<1", "kinetic_energy_and_motion": "O 99%; stretches La–O"}, {"frequency_cm-1": 360, "symmetry": "Tg", "area_percent_of_strongest": 16, "kinetic_energy_and_motion": "O 98%; stretches La–O"}, {"frequency_cm-1": 385, "symmetry": "Tg", "area_percent_of_strongest": "<1", "kinetic_energy_and_motion": "O 99%; stretches La–O"}, {"frequency_cm-1": 475, "symmetry": "Tg", "area_percent_of_strongest": "<1", "kinetic_energy_and_motion": "O 96%"}, {"frequency_cm-1": 511, "symmetry": "Ag", "area_percent_of_strongest": 3, "kinetic_energy_and_motion": "O 100%; stretches Y–O"}, {"frequency_cm-1": 516, "symmetry": "Eg", "area_percent_of_strongest": "<1", "kinetic_energy_and_motion": "O 100%; stretches La–O"}, {"frequency_cm-1": 532, "symmetry": "Tg", "area_percent_of_strongest": 9, "kinetic_energy_and_motion": "O 97%; stretches La–O"}], "optical_modes_by_where_symmetry_allows_them": {"Raman": "4Ag + 4Eg + 14Tg", "infrared": "16Tu", "neither Raman nor infrared": "5Au + 5Eu"}, "mean_electronic_permittivity": 3.96}, "ground_state": {"method": "r²SCAN", "program": "dft", "energy_above_hull_meV_per_atom": 23, "magnetic_order": "none"}, "notes_on_the_results": {"notes": ["A separate calculation of its harmonic spectrum, by frozen waves, found no imaginary mode at its own wavevectors.", "The remaining notes are on the crystal's structure and ground state.", "Another structure of this formula, one built by analogy in space group R-3, lies 20 meV per atom below the crystal."]}, "run_times": {"this_property": ["r²SCAN DFPT Γ-point phonons, permittivity and Born charges with their ground state (40 atoms, 3×3×3 k-mesh, further k-points of its own for the field's response): 2.1 min on 16 vCPUs (AMD EPYC).", "r²SCAN DFPT Raman tensors and χ⁽²⁾ with their ground state (40 atoms, 2×2×2 k-mesh, further k-points of its own for the field's response): 1.7 min on 16 vCPUs (AMD EPYC).", "Together these used 62 vCPU-minutes."]}}